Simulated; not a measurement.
{"formula": "TaP3", "space_group": "Imm2", "property": "Bader charges", "method": {"name": "r²SCAN, with Bader's analysis of the density", "program": "our DFT code", "known_error": "In our tests on over 100 crystals, our DFT code's and VASP's mean charges of an element differed by 0.01 e in the median, and by about 0.3 e at most, in perchlorates, where our DFT code's match a calculation with all the electrons."}, "notes": ["Sites are numbered by element in the order of the structure's list, and are given only where an element's atoms differ by 0.05 e or more.", "A Bader charge is not an oxidation state: in a salt it's usually smaller, and in an alloy it also counts how the atoms share the space.", "Our own script averages the atoms' charges, and gives any maximum of the density on a bond between two like atoms of a non-metal or metalloid to those atoms.", "Electrons between the atoms, as in an electride, count as an atom's unless the density has a maximum there.", "The values leave out spin–orbit coupling."], "values": {"mean_charges_e": {"Ta": 1.57, "P": -0.52}, "charges_of_unlike_sites_e": {"P1": -0.43, "P2": -0.57}, "mean_basin_volumes_Å3": {"Ta": 12.9, "P": 17.0}}, "structure": {"cell": {"a": 3.352, "b": 7.774, "c": 4.908}, "sites": [["Ta", "2a", 0, 0, 0], ["P", "2b", 0, 0.5, 0.1139], ["P", "4d", 0, 0.315, 0.789]], "relaxed_in": "r²SCAN", "starting_structure": "a calculated one from the Alexandria database"}, "ground_state": {"method": "r²SCAN", "program": "our DFT code", "energy_above_hull_meV_per_atom": 55, "magnetic_order": "none"}, "run_times": {"this_property": ["Our DFT code, r²SCAN single point with Bader charges (4 atoms, 3,600 k-points): 32 s on 4 vCPUs (AMD EPYC)."]}}